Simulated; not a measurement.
{"formula": "La4Mg3Ir2", "space_group": "P2/m", "property": "Bader charges", "method": {"name": "r²SCAN, with Bader's analysis of the density", "program": "our DFT code", "known_error": "In our tests on over 100 crystals, our DFT code's and VASP's mean charges of an element differed by 0.01 e in the median, and by about 0.3 e at most, in perchlorates, where our DFT code's match a calculation with all the electrons."}, "notes": ["Sites are numbered by element in the order of the structure's list, and are given only where an element's atoms differ by 0.05 e or more.", "A Bader charge is not an oxidation state: in a salt it's usually smaller, and in an alloy it also counts how the atoms share the space.", "Our own script averages the atoms' charges, and gives any maximum of the density on a bond between two like atoms of a non-metal or metalloid to those atoms.", "Electrons between the atoms, as in an electride, count as an atom's unless the density has a maximum there.", "The values leave out spin–orbit coupling."], "structure": {"cell": {"a": 7.806, "b": 3.974, "c": 8.501, "beta": 106.78}, "sites": [["La", "2m", 0.0806, 0, 0.7163], ["La", "2m", 0.3993, 0, 0.171], ["Mg", "1b", 0, 0.5, 0], ["Mg", "2n", 0.3072, 0.5, 0.5169], ["Ir", "2n", 0.3214, 0.5, 0.8735]], "relaxed_in": "r²SCAN", "starting_structure": "a calculated one, made by putting other elements into a structure from the Materials Project or the Crystallography Open Database and relaxing it with the learned potential PET-OMat"}, "values": {"mean_charges_e": {"La": 1.07, "Mg": 0.1, "Ir": -2.28}, "charges_of_unlike_sites_e": {"La1": 0.85, "La2": 1.29, "Mg1": 0.39, "Mg2": -0.05}, "mean_basin_volumes_Å3": {"La": 27.4, "Mg": 25.4, "Ir": 33.4}}, "ground_state": {"method": "r²SCAN", "program": "our DFT code", "energy_above_hull_meV_per_atom": 35, "magnetic_order": "none"}, "run_times": {"this_property": ["Our DFT code, r²SCAN single point with Bader charges (9 atoms, 336 k-points): 14 s on 16 vCPUs (AMD EPYC)."]}}